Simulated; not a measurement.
{"title": "HCl breaking the Ge–Ge back bond of (*Ge)₂(*GeH)GeH, on Ge(100)-(2×1), with one H on each dimer atom", "sort": "cleavage of a back bond", "process": "chemical etching, by neutral molecules or atoms in a vacuum, with no ions, light or solvent", "equation": "(*Ge)₂(*GeH)GeH + HCl(g) → (*Ge)(*GeH)GeHCl + *GeH", "notation": "A star marks an atom that is bound to the rest of the solid, a dot a dangling bond, and (g) one molecule or atom in the gas.", "surface": "Ge(100)-(2×1), with one H on each dimer atom.", "molecules": ["HCl, hydrogen chloride"], "series": [{"series": "A molecule breaks one of a surface atom's bonds (the proton's relay: none; the surface: Ge(100)-(2×1), with one H on each dimer atom; the site: 1; the bond: to *Ge (a back bond); the atom's end groups: H; the atom's bonds to the solid: 3)", "what_changes": "the etchant", "here": "HCl"}, {"series": "A molecule breaks one of a surface atom's bonds (the etchant: HCl; the proton's relay: none; the surface: Ge(100)-(2×1), with one H on each dimer atom; the site: 1; the atom's end groups: H; the atom's bonds to the solid: 3; the kind of bond: one to the solid)", "what_changes": "the bond", "here": "to *Ge (a back bond)"}, {"series": "A molecule breaks one of a surface atom's bonds (the etchant: HCl; the proton's relay: none; the surface: Ge(100)-(2×1), with one H on each dimer atom; the site: 1; the bond: to *Ge (a back bond); the atom's bonds to the solid: 3)", "what_changes": "the atom's end groups", "here": "H"}, {"series": "A molecule breaks one of a surface atom's bonds (the etchant: HCl; the proton's relay: none; the atom's end groups: H; the atom's bonds to the solid: 3; the kind of bond: one to the solid)", "what_changes": "the surface and its site, and where an atom has unlike bonds the one that breaks", "here": "Ge(100)-(2×1), with one H on each dimer atom; site 1; (*Ge)₂(*GeH)GeH; bond to *Ge (a back bond)"}], "method": {"slab": "The slab was cut from the bulk crystal, with 7 atomic layers and an H-capped back. The lowest 2 layers and their H are held. For this record DFT relaxed all but the 32 held atoms of the slab's 80 (Ge₅₆H₂₄), in a periodic cell of 11.31 by 11.31 Å at 90° (1.28 nm²) that is 25 Å high. The cell's sides and the held atoms' places were set beforehand, with our DFT code, another plane-wave PAW code.", "dft": "Plane-wave PAW DFT in VASP 6.6.1, with a cutoff of 500 eV, a 2×2 mesh of k-points shifted from Γ by 0.5 and 0.5 of a step, Gaussian smearing of 0.01 eV and a dipole correction. Each gas is one molecule in a box, at the same cutoff. The PAW datasets are VASP's Cl_h, Ge_GW, Ge_d and H_GW, whose projectors are applied in real space on slabs. Of an element's two, the one with the d shell as valence is for its atoms in the bonds that the search named, those that leave, those bound to N, O or F before the step, and a gas's. Structures were converged on r²SCAN+rVV10's own forces, to 0.03 eV/Å unless a doubt says otherwise, by our optimiser, in which a learned potential only chooses the next point. Each energy is then a single point from a fresh start, with its total moment held at a whole number. Where a closed shell on a slab had orbitals that polarise easily, or a narrow gap, a start with opposed moments was tried too, and a triplet if that won, if the gap was narrow or, in r²SCAN+rVV10, if one atom had filled and empty levels close together. A molecule with a small gap was tried at other total moments. Other methods began from r²SCAN+rVV10's moments, and on a slab kept an open shell's total. The lowest state is given, and that search can miss a lower one. The values in HSE06-D3(BJ), rev-vdW-DF2 and RPBE are such single points on r²SCAN+rVV10's structures, and not those methods' own minima or saddles. RPBE has no dispersion term, so can put a state that dispersion binds, as it does a large adsorbed molecule, far too high. Short launches in RPBE start each run, seed its spins, and print the charges of r²SCAN+rVV10's orbitals, which they then hold still. Their energies and forces, of which VASP can warn, aren't used. HSE06's exact exchange is on VASP's coarser grid (PRECFOCK = Fast), which by an estimate puts about 1% of such cases off by 0.02 to 0.05 eV, or over 10% of a small value.", "search": "Paths were searched with the potential PET-MAD (PET-MAD-S 1.6, learned from r²SCAN without spin), with D3(BJ) added. From 2 choices of reacting atoms it relaxed 99 poses with the bonds half made, tried to climb from 5 of them to saddles, and drove the bonds from 10 other starts, and found 12 paths, repeats included. 2 of the lowest paths were then tried in DFT. The record gives one that runs downhill from the gas if there is one, and otherwise the lowest, preferring those without side reactions. Each saddle has a negative curvature in DFT, and was followed down on both sides. A lower path, or another reaction altogether, may exist. Any barrier between the gas and the path's start wasn't searched for in DFT. Beside those counts, a second search from 27 new starts, with another learned potential, offered DFT one further path. The lowest product was also sought by a second search, from new starts.", "clusters": "A value “on a cluster” is the slab's in HSE06-D3(BJ), plus the named method's less HSE06-D3(BJ)'s on H17ClGe9, which is cut from each structure around the reacting atoms, with H on its 12 cut bonds. A gas is its own cluster. Those runs are PySCF's, all-electron and scalar-relativistic (X2C), with density fitting and no counterpoise correction. The functionals are in x2c-TZVPPall with added diffuse functions, and the VV10 and rVV10 terms are evaluated on densities that were converged without them. Whatever the cluster leaves out, such as most of a molecule's binding by dispersion, stays the hybrid's. As a test of the cut, the change from r²SCAN+rVV10 to HSE06-D3(BJ) in the barrier differs by 0.00 eV between cluster and slab, or 0% of that value. In six steps of deposition, ωB97M-V's values on a cluster lay a mean 0.07 eV (6%) from its values on the whole slab in our DFT code, mostly binding more, and 0.19 eV (25%) for one adsorption.", "zero_point_terms": "They are harmonic, from the vibrations of 12 atoms at and around the reacting bonds, with all the others held. DFT's are from central differences of 0.03 Å, which soften the turning of an X–H, so that a free H₂'s or HF's reads up to about 200i cm⁻¹. "}, "known_errors": ["Where 17 saddles from the same search were set against experiments, mostly for small molecules on silicon and metals, r²SCAN+rVV10's energy from the gas was off by 0.38 eV on average (70% of their mean size), and too low in 16. Against seven measured activation energies of eliminations from silanes, halodisilanes and germanes in the gas, r²SCAN+rVV10 with zero-point terms was off by 0.18 eV on average (8%), and missed our mark on the changes between like reactions (0.28 eV off, or about 100% of their mean size). On those molecules ωB97M-V (7%) and CCSD(T) (5%) met our marks. The highest step of one atom's removal didn't predict the measured activation energies of eight whole etches of Si and SiO₂, and missed our mark. Three of those, all by halogens or their atoms, had a stage for which no path to a stable product was found, and the other five were off by 0.8 eV on average (about 80%). These checks, and any counts of repeated searches, are from calculations in our DFT code, another code. The quickest 26 of 28 steps that were searched afresh in both codes had the same sort of outcome, though in one a search found only a part of the path. Their r²SCAN+rVV10 barriers and other energies differed by a mean 0.018 eV (under 2%), and by at most 0.05 eV but for two reaction energies (0.13 and 0.28 eV), whose searches probably found different products. The other 2 weren't compared.", "In a random 44 steps with a whole barrier, a harder search from another seed moved that by a mean 0.04 eV (3%), and lowered no highest saddle by over 0.05 eV, but in two it found only a barrier 0.3 or 0.5 eV (5 or 48%) higher. Of eight with a partial or stray path, it lowered one by 1.05 eV (75% of those barriers' mean). Of 11 with no barrier, it gave a saddle in one. ", "Energies are electronic ones, extrapolated to no smearing, with no zero-point, thermal or entropy terms and no spin–orbit coupling. They hold for this slab and coverage, and the slab's size wasn't varied for this case."], "doubts": ["Some of these results are doubtful; see the notes after them."], "reacting_bonds": {"mechanism_searched": "The reacting Ge atom gains Cl, and the Ge atom from which it parts gains H.", "site_and_mechanism": "directly", "bonds_to_form": ["Ge49–Cl81", "Ge41–H82"], "bonds_to_break": ["Cl81–H82", "Ge49–Ge41"]}, "outcome": "One saddle was found on the path.", "values": [{"quantity": "barrier", "definition": "The energy of the saddle less that of the path's start.", "eV": {"r²SCAN+rVV10": 1.38, "HSE06-D3(BJ)": 1.48, "rev-vdW-DF2": 1.28, "RPBE": 1.61, "ωB97M-V on a cluster": 1.58}, "agreement": "The slab's 3 methods with dispersion span 0.20 eV, or 14% of r²SCAN+rVV10's value.", "zero_point_term_to_add_eV": {"r²SCAN+rVV10": -0.06}}, {"quantity": "saddle's energy from the gas", "definition": "The energy of the saddle less that of the reactants apart. It's negative where the saddle lies below the gas's level.", "eV": {"r²SCAN+rVV10": 1.17, "HSE06-D3(BJ)": 1.23, "rev-vdW-DF2": 1.08, "RPBE": 1.76, "ωB97M-V on a cluster": 1.37}, "agreement": "The slab's 3 methods with dispersion agree on the sign, and span 0.15 eV, or 13% of r²SCAN+rVV10's value. RPBE, without dispersion, has the same sign as r²SCAN+rVV10.", "zero_point_term_to_add_eV": {"r²SCAN+rVV10": -0.04}}, {"quantity": "reverse barrier", "definition": "The energy of the saddle less that of the path's end.", "eV": {"r²SCAN+rVV10": 1.04, "HSE06-D3(BJ)": 1.07, "rev-vdW-DF2": 0.92, "RPBE": 1.21, "ωB97M-V on a cluster": 1.23}, "agreement": "The slab's 3 methods with dispersion span 0.15 eV, or 14% of r²SCAN+rVV10's value.", "zero_point_term_to_add_eV": {"r²SCAN+rVV10": -0.08}}, {"quantity": "largest rise", "definition": "Each method's own largest rise from one state to a later one, between the reactants and the products, among the states that it calculated. In r²SCAN+rVV10 it's from the path's start to the saddle.", "eV": {"r²SCAN+rVV10": 1.38, "HSE06-D3(BJ)": 1.48, "rev-vdW-DF2": 1.28, "RPBE": 1.76, "ωB97M-V on a cluster": 1.58}, "agreement": "The slab's 3 methods with dispersion span 0.20 eV, or 14% of r²SCAN+rVV10's value.", "zero_point_term_to_add_eV": {"r²SCAN+rVV10": -0.06}}, {"quantity": "adsorption energy", "definition": "The energy of the path's start less that of the reactants apart. It's negative where the gas binds, before it reacts. Only places near the reacting sites were searched.", "eV": {"r²SCAN+rVV10": -0.21, "HSE06-D3(BJ)": -0.25, "rev-vdW-DF2": -0.2, "RPBE": 0.15, "ωB97M-V on a cluster": -0.21}, "agreement": "The slab's 3 methods with dispersion agree on the sign, and span 0.05 eV, or 24% of r²SCAN+rVV10's value. RPBE, without dispersion, has the opposite sign to r²SCAN+rVV10.", "zero_point_term_to_add_eV": {"r²SCAN+rVV10": 0.03}}, {"quantity": "reaction energy", "definition": "The energy of the path's end less that of the reactants apart. It's negative where the step releases energy. The product is the minimum in which this path ends, and may not be the lowest.", "eV": {"r²SCAN+rVV10": 0.14, "HSE06-D3(BJ)": 0.17, "rev-vdW-DF2": 0.16, "RPBE": 0.54, "ωB97M-V on a cluster": 0.14}, "agreement": "The slab's 3 methods with dispersion agree on the sign, and span 0.03 eV, or 21% of r²SCAN+rVV10's value. RPBE, without dispersion, has the same sign as r²SCAN+rVV10.", "zero_point_term_to_add_eV": {"r²SCAN+rVV10": 0.05}}, {"quantity": "reaction energy to the lowest product found", "definition": "The same equation's energy, to the lowest product found, which was built from another form of it by exchanging two groups on the reacting atom, and relaxed by DFT. No path to that product was calculated. This case's series take this value. Its route or site: directly. In it Ge41 is bonded to H82, Ge36, Ge33 and Ge56; Ge49 is bonded to H73, Cl81, Ge52 and Ge42; Cl81 is bonded to Ge49; H82 is bonded to Ge41.", "eV": {"r²SCAN+rVV10": 0.05, "HSE06-D3(BJ)": 0.09, "rev-vdW-DF2": 0.07, "RPBE": 0.47}, "agreement": "The slab's 3 methods with dispersion agree on the sign, and span 0.04 eV. RPBE, without dispersion, has the same sign as r²SCAN+rVV10."}], "rate_constants": {"about": "log₁₀ of rates in s⁻¹ over one saddle at one site, by harmonic transition-state theory. Each takes its method's energies, and r²SCAN+rVV10's quantum vibrations of the atoms that the zero-point terms cover, with those under 50 cm⁻¹ raised to that. The spread is that of the methods with dispersion. It isn't the whole error, since tunnelling, other paths, anharmonic motion and the other atoms' entropy are left out. None is given where a barrier is too low for the theory, or from a molecule that the method binds by under 3kT. They haven't been checked against measurements, and aren't rates of growth or etching.", "tables": [{"of": "From the gas over the saddle. It's for a free site and an ideal gas at 1 Torr, and holds while adsorbed molecules mostly desorb again. None is given where they would mostly fill the site.", "rates": [{"celsius": 25, "log10_per_second": {"r²SCAN+rVV10": -16.2, "HSE06-D3(BJ)": -17.2, "rev-vdW-DF2": -14.6, "RPBE": -26.0, "ωB97M-V on a cluster": -19.5}, "spread_in_decades": 4.9}, {"celsius": 250, "log10_per_second": {"r²SCAN+rVV10": -7.9, "HSE06-D3(BJ)": -8.4, "rev-vdW-DF2": -7.0, "RPBE": -13.5, "ωB97M-V on a cluster": -9.8}, "spread_in_decades": 2.8}, {"celsius": 600, "log10_per_second": {"r²SCAN+rVV10": -3.3, "HSE06-D3(BJ)": -3.6, "rev-vdW-DF2": -2.8, "RPBE": -6.7, "ωB97M-V on a cluster": -4.4}, "spread_in_decades": 1.6}]}, {"of": "From the path's start over the saddle. The molecule can desorb instead, so this doesn't rank gases by how readily they react.", "rates": [{"celsius": 25, "log10_per_second": {"r²SCAN+rVV10": -10.1, "HSE06-D3(BJ)": -11.9, "rev-vdW-DF2": -8.4, "RPBE": null, "ωB97M-V on a cluster": -13.5}, "spread_in_decades": 5.1}, {"celsius": 250, "log10_per_second": {"r²SCAN+rVV10": -0.6, "HSE06-D3(BJ)": -1.6, "rev-vdW-DF2": 0.4, "RPBE": null, "ωB97M-V on a cluster": -2.5}, "spread_in_decades": 2.9}]}, {"of": "Backwards from the path's end over the saddle.", "rates": [{"celsius": 25, "log10_per_second": {"r²SCAN+rVV10": -3.5, "HSE06-D3(BJ)": -4.0, "rev-vdW-DF2": -1.6, "RPBE": -6.5, "ωB97M-V on a cluster": -6.7}, "spread_in_decades": 5.1}, {"celsius": 250, "log10_per_second": {"r²SCAN+rVV10": 3.6, "HSE06-D3(BJ)": 3.3, "rev-vdW-DF2": 4.7, "RPBE": 1.9, "ωB97M-V on a cluster": 1.8}, "spread_in_decades": 2.9}, {"celsius": 600, "log10_per_second": {"r²SCAN+rVV10": 7.4, "HSE06-D3(BJ)": 7.2, "rev-vdW-DF2": 8.1, "RPBE": 6.4, "ωB97M-V on a cluster": 6.3}, "spread_in_decades": 1.8}]}]}, "states": {"about": "All of these are r²SCAN+rVV10's, unless a key names another method. An atom's number is its place in the cell, and a bonded neighbour is any atom within about 1.3 times the sum of the covalent radii, which at a saddle can be a mere contact. Energies count from the surface before the step, with any arriving gas far away. An imaginary wavenumber is from DFT's curvature along a direction that the optimiser's model gave, so its size is roughly a lower limit. Stiff vibrations are the harmonic ones above 1300 cm⁻¹, of the atoms around the reacting bonds alone. A slab's gap and edges are those of the whole thin slab at its k-points, surface states and underside included, so they aren't the material's own. Those points omit Γ, so they can overstate even the slab's gap, and serve only to compare states. Where a molecule has no bound empty level, its LUMO is a state of its box. The dipole is the whole cell's, and is positive where its positive end is on top. Bader's charges are left out where their basins were doubtful, and on a slab with covalent bonds between like atoms, where their signs can mislead. Hirshfeld's are on another scale, and are usually several times smaller. ", "in_order": [{"state": "the surface before the step", "is": "a minimum", "lengths_Å": {"Ge49–Ge41": 2.45}, "stiff_vibrations_per_cm": [2051, 2074, 2078], "bonded_neighbours_Å": {"Ge41": "Ge36 2.44, Ge49 2.45, Ge56 2.45, Ge33 2.48", "Ge49": "H73 1.54, Ge41 2.45, Ge42 2.45, Ge52 2.50"}, "hirshfeld_charges_e": {"Ge41": 0.0, "Ge49": 0.06}, "gap_eV": {"r²SCAN+rVV10": 1.38, "HSE06-D3(BJ)": 1.75}, "band_edges_from_the_vacuum_eV": {"r²SCAN+rVV10": {"highest_filled": -4.93, "lowest_empty": -3.54}, "HSE06-D3(BJ)": {"highest_filled": -5.11, "lowest_empty": -3.36}}, "dipole_e_Å": -0.02}, {"state": "the arriving gas", "is": "a molecule of HCl", "lengths_Å": {"Cl81–H82": 1.28}, "stiff_vibrations_per_cm": [2979], "bonded_neighbours_Å": {"Cl81": "H82 1.28", "H82": "Cl81 1.28"}, "hirshfeld_charges_e": {"Cl81": -0.11, "H82": 0.11}, "homo_lumo_gap_eV": {"r²SCAN+rVV10": 7.79, "HSE06-D3(BJ)": 8.3}}, {"state": "the path's start", "is": "a minimum", "energy_eV": -0.21, "lengths_Å": {"Ge49–Cl81": 4.07, "Ge41–H82": 3.46, "Cl81–H82": 1.29, "Ge49–Ge41": 2.45}, "stiff_vibrations_per_cm": [1967, 2078, 2098, 2777], "bonded_neighbours_Å": {"Ge41": "Ge49 2.45, Ge56 2.45, Ge36 2.45, Ge33 2.48", "Ge49": "H73 1.55, Ge42 2.45, Ge41 2.45, Ge52 2.50", "Cl81": "H82 1.29", "H82": "Cl81 1.29"}, "hirshfeld_charges_e": {"Ge41": -0.01, "Ge49": 0.06, "Cl81": -0.06, "H82": 0.08}, "gap_eV": {"r²SCAN+rVV10": 1.38, "HSE06-D3(BJ)": 1.74}, "dipole_e_Å": -0.09}, {"state": "the saddle", "is": "a saddle", "energy_eV": 1.17, "lengths_Å": {"Ge49–Cl81": 3.04, "Ge41–H82": 1.74, "Cl81–H82": 1.99, "Ge49–Ge41": 2.92}, "angles_deg": {"H82–Cl81–Ge49": 33, "Ge41–Ge49–Cl81": 71, "Cl81–H82–Ge41": 136, "Ge49–Ge41–H82": 33}, "imaginary_wavenumber_per_cm": 337, "stiff_vibrations_per_cm": [1335, 2073, 2093, 2098], "bonded_neighbours_Å": {"Ge41": "H82 1.74, Ge56 2.43, Ge36 2.45, Ge33 2.49, Ge49 2.92", "Ge49": "H73 1.53, H82 1.75, Ge42 2.44, Ge52 2.47, Ge41 2.92", "Cl81": "none", "H82": "Ge41 1.74, Ge49 1.75"}, "hirshfeld_charges_e": {"Ge41": 0.07, "Ge49": 0.15, "Cl81": -0.27, "H82": -0.04}, "gap_eV": {"r²SCAN+rVV10": 1.31, "HSE06-D3(BJ)": 1.68}, "dipole_e_Å": -0.24}, {"state": "the path's end", "is": "a minimum", "energy_eV": 0.14, "lengths_Å": {"Ge49–Cl81": 2.19, "Ge41–H82": 1.53, "Cl81–H82": 2.68, "Ge49–Ge41": 3.78}, "stiff_vibrations_per_cm": [2013, 2070, 2104, 2109], "bonded_neighbours_Å": {"Ge41": "H82 1.53, Ge36 2.43, Ge56 2.43, Ge33 2.43", "Ge49": "H73 1.55, Cl81 2.19, Ge52 2.48, Ge42 2.52", "Cl81": "Ge49 2.19", "H82": "Ge41 1.53"}, "hirshfeld_charges_e": {"Ge41": 0.04, "Ge49": 0.17, "Cl81": -0.15, "H82": -0.08}, "gap_eV": {"r²SCAN+rVV10": 1.42, "HSE06-D3(BJ)": 1.78}, "dipole_e_Å": -0.23}]}, "structures": {"about": "Positions in Å of the reacting groups and the atoms that hold them, with the vacuum along +z. The minima and saddles are r²SCAN+rVV10's. The slab is periodic in its plane, so two bonded atoms may be printed a cell apart.", "the path's start": "Ge33 2.83 5.65 12.75; Ge36 5.65 2.83 12.46; Ge41 4.32 4.14 14.04; Ge42 7.16 6.99 14.00; Ge49 6.21 5.11 15.25; Ge52 7.97 3.34 15.28; Ge56 3.37 2.27 15.29; H73 5.85 5.50 16.72; Cl81 2.79 5.65 17.41; H82 4.06 5.57 17.17", "the saddle": "Ge33 2.79 5.70 12.75; Ge36 5.71 2.83 12.46; Ge41 4.23 4.07 13.96; Ge42 7.19 6.99 14.02; Ge49 6.52 5.13 15.44; Ge52 8.08 3.22 15.22; Ge56 3.33 2.25 15.31; H73 6.32 5.38 16.94; Cl81 4.09 6.88 15.96; H82 4.80 5.22 15.13", "the path's end": "Ge33 2.75 5.66 12.63; Ge36 5.66 2.86 12.45; Ge41 4.19 4.15 13.89; Ge42 7.21 6.98 14.16; Ge49 7.07 5.32 16.04; Ge52 8.17 3.20 15.36; Ge56 3.34 2.34 15.28; H73 8.06 5.90 17.08; Cl81 5.30 5.13 17.32; H82 5.08 5.13 14.65"}, "notes_on_the_results": {"doubts": ["Another proposed path, which might be lower, came to nothing in DFT. It reacted in another way first."]}, "run_times": ["search for the step's paths with the learned potential PET-MAD and D3(BJ) (82 atoms): 1,255 s on 16 vCPUs (AMD EPYC).", "starts for a second search with the learned potential PET-MAD and D3(BJ) (82 atoms): 302 s on 8 vCPUs (AMD EPYC).", "searches for saddles and their ends with a learned potential, and not DFT (82 atoms): 45 s on one shared H100.", "single points on a second search's paths with the learned potential PET-MAD and D3(BJ) (82 atoms): 24 s on 4 vCPUs (AMD EPYC).", "search for the lowest product with the learned potential PET-MAD and D3(BJ) (82 atoms): 191 s on 16 vCPUs (AMD EPYC).", "first guesses at the step's saddles with the learned potential PET-MAD and D3(BJ) (82 atoms): 274 s on 16 vCPUs (AMD EPYC).", "relaxations with a learned potential, and not DFT (82 atoms): 24 s on one shared H100.", "checks of the proposed structures with the learned potential PET-MAD and D3(BJ) (82 atoms): 14 s on 8 vCPUs (AMD EPYC).", "single points of a molecule or a capped cluster in HSE06-D3(BJ), ωB97M-V, r²SCAN+rVV10, in a triple-zeta basis, in PySCF, 4 runs (25 to 27 atoms): 298 to 497 s each on 16 vCPUs (AMD EPYC).", "single points of a molecule or a capped cluster in HSE06-D3(BJ), ωB97M-V, r²SCAN+rVV10, in a triple-zeta basis, in PySCF (2 atoms): 6 s on 8 vCPUs (AMD EPYC)."]}